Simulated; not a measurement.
{"what": "The least recoil energy that knocks AlBr₂ off a surface, as in sputtering and in the ion step of plasma atomic layer etching", "surface": "bare Al(111), then modified (added Br: 9 in the cell, or 10.9 per nm²)", "kick": "It's given to the group AlBr₂, led by its Al, along the outward normal. All its atoms get the same velocity, whereas a real collision usually hits one. Of a recoil of the Al alone, only 14% would be the motion of the group as a whole, so its threshold could be quite different.", "series": "Other records change the material, its ending, the modifier, its coverage, the kicked atoms or the angle.", "method": "Born–Oppenheimer molecular dynamics in plane-wave PAW DFT, with r²SCAN in VASP, a cutoff of 400 eV and no dipole correction. It has a shifted 2×2 mesh, Gaussian smearing of 0.2 eV, whose free energy it follows, and the PAW files Al and Br.", "search": "The kicked atoms are given one common velocity, and the rest start still, at 0 K. Velocity Verlet moves them on VASP's forces, with no thermostat and a time step that keeps each move under about 0.1 Å. As bonds stretch, the electrons are solved again from spin-polarised starts, and a lower state is taken. A trial near the threshold then goes back to about where that state became the lower. The energy that it still gains is added to the outward motion of the kicked atoms and their ligands. A trial ends once the leading atom has turned back, or has come clear, with whatever it carries, by 2.5 Å more than the covalent radii's sum and at least 4 Å, or by 0.8 Å less once it's over the whole slab and pulled by under 0.2 eV/Å. One that does neither in 1.6 ps or 700 steps (or in twice that, if it was then still rising), or that nears the slab's next image, counts as not leaving. One that is clear counts as leaving if it has energy to spare. That is its kinetic energy along the normal, less the binding that remains and the numerical drift of the total energy, of which a hot molecule, or one with atoms that weren't kicked, is charged only its rise's share. The binding comes from the slab and the fragment calculated apart, each neutral and as it stands. Kicks are tried until one that takes it off and one that doesn't lie within 6%. That assumes that a stronger kick never does less, which can fail where the atom runs into others or can take them with it. Where that seemed likely, a weaker kick was tried too.", "limits": "This is one site and one direction, and counts only the first flight. What leaves is taken to be neutral, and the electrons stay in their lowest state that was found. Their total spin is free to change, which a real flight may be too quick for, and would then cost more. There are no vibrations, which would spread the threshold, and no spin–orbit coupling, which would lower it for a heavy open-shell atom. It isn't the ion energy at which sputtering begins, since an ion passes on only part of its energy, and that has to be turned outwards.", "check_against_measurements": "Three thresholds in r²SCAN were checked against electron-beam damage. A threshold's largest part is the energy to free an atom, which was checked by 24 elements' cohesive energies, without zero-point or spin–orbit terms. In r²SCAN those are a mean of 0.36 eV (6%) off, and the differences between elements 0.51 eV (25%), of which 94% have the right sign. The three thresholds meet the marks that were set beforehand, but those differences miss theirs, of 20%, so a comparison between elemental solids is rough. Al's own cohesive energy is 3.61 eV, 6.5% over the measured one (Kittel, 2005). Its bonds to other elements weren't checked.", "slab": "Al₆₀Br₉, over 83 Å². The slab was cut from the bulk crystal, with 5 atomic layers. The lowest 2 are held at the bulk's places. The modified layer is the lowest, in r²SCAN+rVV10 in our DFT code, of those that learned potentials proposed after 9,840 trial structures. A plasma leaves a layer that is less ordered, and often thicker. Its lattice is r²SCAN+rVV10's, from our DFT code. Its free atoms were relaxed in r²SCAN in VASP, to a largest force of 0.04 eV/Å.", "threshold_in_r²SCAN": {"eV": 1.73, "between_eV": [1.693, 1.762], "found": "as the middle of those two kicks, to within 2.0%", "the_Al_leaves_just_above_it_as": "AlBr₃"}, "the_kicked_atoms": {"about": "In r²SCAN, before the kick. Bonds are judged by distance, up to 1.25 times the covalent radii's sum, but none is counted between a compound's cations, and only one for an H on a non-metal. Bader's charges scatter by about 0.1 e between like atoms.", "kicked_mass_Da": 186.8, "depth_of_the_Al_under_the_highest_atom_Å": 2.06, "bonds_to_the_rest_Å": {"Al–Br": [2.34, 2.4]}, "bonds_within_the_group_Å": {"Al–Br": [2.24, 2.27]}, "Bader_charges_e": {"the_kicked_Al": 2.28, "the_whole_group": 0.77, "mean_of_the_atoms_that_hold_it": {"Br": -0.8}}}, "frozen_removal_energy": {"about": "The energy to take the kicked atoms far away with every atom frozen, theirs and the slab's, as single points on the r²SCAN structure. The slab and the free atoms are each neutral, and each the lowest that a few starting spins led to. The other methods start from r²SCAN's electronic states, and only rVV10 has long-range dispersion. Nothing relaxes, so it's more than a desorption energy.", "eV": {"r²SCAN": 3.19, "r²SCAN+rVV10": 3.57, "PBEsol": 3.24, "RPBE": 2.28}, "the_methods": "agree that it costs energy", "spread_eV": 1.29, "spread_%_of_r²SCAN's": 40.5, "moments_in_r²SCAN_μB": {"free AlBr₂": 1, "the slab that is left": 0.0}}, "trials_in_r²SCAN": [{"kick_eV": 1.33, "outcome": "the Al turned back", "after_fs": 608, "steps_calculated": 158, "highest_rise_of_the_group's_centre_Å": 1.61, "drift_of_the_total_energy_%_of_the_kick": -9.6}, {"kick_eV": 1.562, "outcome": "the Al turned back", "after_fs": 627, "steps_calculated": 163, "highest_rise_of_the_group's_centre_Å": 1.86, "drift_of_the_total_energy_%_of_the_kick": -3.0}, {"kick_eV": 1.693, "outcome": "the Al turned back", "after_fs": 635, "steps_calculated": 165, "highest_rise_of_the_group's_centre_Å": 1.9, "drift_of_the_total_energy_%_of_the_kick": -3.9}, {"kick_eV": 1.762, "outcome": "AlBr₃ leaves", "after_fs": 2540, "steps_calculated": 654, "highest_rise_of_the_group's_centre_Å": 5.62, "kinetic_energy_along_the_normal_eV": 0.02, "binding_that_remains_eV": 0.03, "spare_eV": 0.01, "drift_of_the_total_energy_%_of_the_kick": -9.6}, {"kick_eV": 1.834, "outcome": "AlBr₃ leaves", "after_fs": 1578, "steps_calculated": 407, "highest_rise_of_the_group's_centre_Å": 4.09, "kinetic_energy_along_the_normal_eV": 0.12, "binding_that_remains_eV": 0.06, "spare_eV": 0.07, "drift_of_the_total_energy_%_of_the_kick": -6.0}, {"kick_eV": 2.272, "outcome": "AlBr₃ leaves", "after_fs": 1395, "steps_calculated": 360, "highest_rise_of_the_group's_centre_Å": 4.05, "kinetic_energy_along_the_normal_eV": 0.15, "binding_that_remains_eV": 0.04, "spare_eV": 0.13, "drift_of_the_total_energy_%_of_the_kick": -9.0}, {"kick_eV": 2.529, "outcome": "AlBr₃ leaves", "after_fs": 1469, "steps_calculated": 379, "highest_rise_of_the_group's_centre_Å": 4.08, "kinetic_energy_along_the_normal_eV": 0.16, "binding_that_remains_eV": 0.03, "spare_eV": 0.14, "drift_of_the_total_energy_%_of_the_kick": -5.9}, {"kick_eV": 2.713, "outcome": "AlBr₃ leaves", "after_fs": 1434, "steps_calculated": 370, "highest_rise_of_the_group's_centre_Å": 3.87, "kinetic_energy_along_the_normal_eV": 0.17, "binding_that_remains_eV": 0.03, "spare_eV": 0.15, "drift_of_the_total_energy_%_of_the_kick": -5.1}, {"kick_eV": 2.862, "outcome": "AlBr₃ leaves", "after_fs": 1044, "steps_calculated": 270, "highest_rise_of_the_group's_centre_Å": 3.45, "kinetic_energy_along_the_normal_eV": 0.1, "binding_that_remains_eV": 0.05, "spare_eV": 0.06, "drift_of_the_total_energy_%_of_the_kick": -2.2}, {"kick_eV": 4.77, "outcome": "AlBr₃ leaves", "after_fs": 351, "steps_calculated": 92, "highest_rise_of_the_group's_centre_Å": 4.9, "kinetic_energy_along_the_normal_eV": 2.18, "binding_that_remains_eV": 0.03, "spare_eV": 2.21, "drift_of_the_total_energy_%_of_the_kick": -1.8}], "the_slowest_flight_that_left": {"about": "In r²SCAN, after the kick of 1.762 eV. The rise, the kinetic energy and the pull are along the normal, for the centre of mass of the kicked atoms with any ligands that hung on them, less any that have broken away. Their moment is that within the PAW spheres, which hold only part of it.", "columns": ["fs", "rise_Å", "kinetic_energy_eV", "the_cell's_potential_energy_eV", "pull_back_eV_per_Å", "moment_μB"], "rows": [[42.92, 0.54, 1.24, 0.36, 1.51, 0.0], [93.57, 1.01, 0.52, 0.64, 1.46, 0.0], [187.07, 1.5, 0.12, 0.68, 1.03, 0.0], [1024.66, 2.0, 0.02, 1.05, -0.14, 0.0], [1231.14, 2.51, 0.06, 1.12, 0.26, 0.0], [1422.03, 3.01, 0.11, 1.1, 0.07, 0.0], [1550.59, 3.5, 0.14, 1.03, 0.42, 0.0], [1722.0, 4.0, 0.06, 1.15, -0.18, 0.0], [1905.11, 4.5, 0.07, 0.86, -0.44, 0.0], [2166.12, 5.01, 0.02, 1.13, -0.52, 0.0], [2458.31, 5.5, 0.01, 1.08, 0.36, 0.0]], "hardest_pull_eV_per_Å": 1.58, "at_a_rise_of_Å": 0.71, "as_AlBr₃_comes_clear": {"angle_from_the_normal_deg": 44, "kinetic_energy_of_its_sideways_motion_eV": 0.02, "kinetic_energy_of_its_rotation_and_vibration_eV": 0.04, "kinetic_energy_of_the_slab_eV": 0.34, "largest_move_of_an_atom_of_the_slab_Å": 2.41}}, "tests_of_the_method": {"The frozen removal energy in r²SCAN on a shifted 4×4 mesh": {"eV": 3.16, "difference_eV": -0.03, "difference_%": -1.1}, "The whole search in PBEsol, on the slab relaxed in it at the same lattice": {"eV": 2.8, "difference_eV": 1.07, "difference_%": 62.2, "between_eV": [2.724, 2.88]}, "The whole search in RPBE, on the slab relaxed in it at the same lattice": {"eV": 0.22, "difference_eV": -1.51, "difference_%": -87.4, "between_eV": [0.2145, 0.2215]}}, "structure": {"about": "In Å, with atoms counted from 0.", "cell": [[9.77, 0.0, 0.0], [-4.885, 8.461, 0.0], [0.0, 0.0, 29.1]], "symbols": ["Al", "Al", "Al", "Al", "Al", "Al", "Al", "Al", "Al", "Al", "Al", "Al", "Al", "Al", "Al", "Al", "Al", "Al", "Al", "Al", "Al", "Al", "Al", "Al", "Al", "Al", "Al", "Al", "Al", "Al", "Al", "Al", "Al", "Al", "Al", "Al", "Al", "Al", "Al", "Al", "Al", "Al", "Al", "Al", "Al", "Al", "Al", "Al", "Al", "Al", "Al", "Al", "Al", "Al", "Al", "Al", "Al", "Br", "Br", "Br", "Br", "Al", "Al", "Br", "Br", "Al", "Br", "Br", "Br"], "positions": [[-1.628, 2.82, 2.0], [-1.628, 5.64, 2.0], [-4.071, 7.051, 2.0], [0.814, 1.41, 2.0], [0.814, 4.23, 2.0], [3.256, 0.0, 2.0], [3.256, 2.82, 2.0], [3.256, 5.64, 2.0], [0.814, 7.051, 2.0], [5.699, 1.41, 2.0], [5.699, 4.23, 2.0], [8.141, 0.0, 2.0], [-0.814, 1.41, 4.303], [-0.814, 4.23, 4.303], [-3.256, 5.64, 4.303], [1.628, 0.0, 4.303], [1.628, 2.82, 4.303], [-0.814, 7.051, 4.303], [4.071, 1.41, 4.303], [4.071, 4.23, 4.303], [1.628, 5.64, 4.303], [6.513, 0.0, 4.303], [6.513, 2.82, 4.303], [4.071, 7.051, 4.303], [-0.015, 0.003, 6.676], [-0.013, 2.815, 6.673], [-2.444, 4.207, 6.685], [-2.448, 7.019, 6.663], [2.421, 1.403, 6.626], [-0.001, 5.603, 6.692], [4.875, -0.026, 6.641], [4.877, 2.801, 6.665], [2.406, 4.204, 6.666], [2.43, 7.045, 6.632], [7.326, 1.408, 6.681], [4.882, 5.607, 6.637], [-4.065, 7.064, 8.939], [0.8, 1.461, 9.051], [-1.579, 2.827, 9.131], [-1.605, 5.615, 9.065], [3.254, 0.019, 8.944], [0.828, 4.24, 9.19], [0.815, 7.045, 8.998], [5.69, 1.391, 8.992], [3.232, 2.8, 9.019], [3.241, 5.647, 8.928], [8.117, 0.004, 9.016], [5.764, 4.226, 9.039], [1.59, -0.002, 11.241], [-0.821, 1.265, 11.405], [-2.96, 9.612, 15.112], [-0.876, 7.199, 11.255], [1.624, 5.684, 11.382], [6.468, -0.015, 11.568], [4.021, 1.498, 11.404], [4.039, 7.004, 11.322], [6.542, 2.712, 11.333], [-3.083, 10.44, 17.194], [-5.056, 10.048, 14.079], [0.781, 5.047, 13.708], [1.404, 8.638, 14.316], [-3.264, 5.738, 11.33], [4.052, 4.271, 11.151], [-2.74, 4.2, 13.266], [3.511, 2.433, 13.896], [1.944, 6.534, 15.195], [1.109, 6.267, 17.254], [-2.278, 7.462, 14.85], [4.147, 6.147, 14.841]], "held_atoms": [0, 1, 2, 3, 4, 5, 6, 7, 8, 9, 10, 11, 12, 13, 14, 15, 16, 17, 18, 19, 20, 21, 22, 23], "kicked_atoms": [65, 66, 68], "direction_of_the_kick": [0, 0, 1], "moves_of_over_0.2_Å_by_the_end_of_the_trial_at_1.762_eV": {"Al 50": [-0.69, -0.69, 0.06], "Al 52": [0.18, -0.12, -0.14], "Al 53": [0.02, -0.06, -0.32], "Al 54": [0.15, -0.14, -0.16], "Br 57": [-0.32, -0.36, -0.1], "Br 58": [-0.02, 0.34, -0.25], "Br 59": [-0.39, 0.67, -0.41], "Br 60": [-1.22, -3.43, 4.29], "Br 64": [-0.18, -2.16, 0.22], "Al 65": [-2.66, -1.61, 5.43], "Br 66": [-3.99, -1.51, 3.88], "Br 67": [-2.3, -0.61, 0.33], "Br 68": [-3.38, -0.87, 7.41]}}, "run_times": ["r²SCAN relaxation in VASP (69 atoms): 1,171 s on 32 vCPUs (AMD EPYC).", "single point in VASP (r²SCAN), 11 runs (65 to 69 atoms): 223 to 810 s each on 32 vCPUs (AMD EPYC, Intel Xeon).", "single points of a free atom or molecule in VASP, in several spin states (r²SCAN), 8 runs (3 to 4 atoms): 50 to 137 s each on 16 vCPUs (AMD EPYC, Intel Xeon).", "a leg of a r²SCAN trajectory in VASP, 21 runs (69 atoms): 1,140 to 9,053 s each on 32 vCPUs (AMD EPYC, Intel Xeon).", "PBEsol relaxation in VASP (69 atoms): 590 s on 32 vCPUs (AMD EPYC).", "a leg of a PBEsol trajectory in VASP, 13 runs (69 atoms): 414 to 7,091 s each on 32 vCPUs (AMD EPYC, Intel Xeon).", "single point in VASP (PBEsol), 6 runs (65 atoms): 153 to 285 s each on 32 vCPUs (AMD EPYC, Intel Xeon).", "single points of a free atom or molecule in VASP, in several spin states (PBEsol), 6 runs (4 atoms): 25 to 40 s each on 16 vCPUs (AMD EPYC, Intel Xeon).", "RPBE relaxation in VASP (69 atoms): 909 s on 32 vCPUs (AMD EPYC).", "a leg of a RPBE trajectory in VASP, 22 runs (69 atoms): 1,103 to 9,028 s each on 32 vCPUs (AMD EPYC, Intel Xeon).", "single point in VASP (RPBE), 15 runs (65 atoms): 183 to 376 s each on 32 vCPUs (AMD EPYC, Intel Xeon).", "single points of a free atom or molecule in VASP, in several spin states (RPBE), 15 runs (4 atoms): 27 to 46 s each on 16 vCPUs (AMD EPYC, Intel Xeon).", "single points in VASP (r²SCAN, r²SCAN+rVV10, PBEsol, RPBE), 2 runs (66 to 69 atoms): 242 to 311 s each on 32 vCPUs (AMD EPYC).", "single points of a free atom or molecule in VASP, in several spin states (r²SCAN, r²SCAN+rVV10, PBEsol, RPBE) (3 atoms): 104 s on 16 vCPUs (AMD EPYC).", "r²SCAN single point in VASP, with Bader's charges by critic2 (69 atoms): 198 s on 32 vCPUs (Intel Xeon)."]}